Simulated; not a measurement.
{"formula": "BiMnO3", "space_group": "C2/c", "property": "the electronic and static permittivities, Born charges and optical vibrations at Γ", "method": {"name": "the dielectric response, starting from the crystal as relaxed in LDA", "program": "our DFT code", "as_run": ["Our DFT code calculated the response to a field and the vibrations at Γ by perturbation theory in LDA, for the relaxed crystal, in its magnetic order and averaged over that order's domains. The k-mesh may be coarse for the vibrations. It wasn't refined further, since a small error in their forces would change the static permittivity by under 4%."], "in_general": "Perturbation theory gives the electronic permittivity and, except in most magnets, the Born charges. Where it can't take the ground state's functional, another stands in. Harmonic vibrations give the ions' part. Against measurements, r²SCAN's electronic permittivity was typically 5% off (HSE06's 2%), at worst 31% high or 66% low, and the top frequency 3%. Across 120 crystals, r²SCAN's static permittivity was typically 4% off below 20, and 21% above. Our DFT code gives the electrons' response and force constants. A repeat uses VASP. Our own scripts take slopes where runs give only forces or Berry phases, impose symmetry and sum rules, find the modes, and apply Gonze and Lee's formulas."}, "caution": "Some of these results are doubtful; see the notes after them.", "structure": {"cell": {"a": 9.355, "b": 5.372, "c": 9.499, "beta": 108.12}, "sites": [["Bi", "8f", 0.1315, 0.2277, 0.6246], ["Mn", "4c", 0.25, 0.25, 0], ["Mn", "4e", 0, 0.2379, 0.25], ["O", "8f", 0.0894, 0.1961, 0.0841], ["O", "8f", 0.1561, 0.4633, 0.3813], ["O", "8f", 0.1496, 0.0354, 0.8416]], "relaxed_in": "LDA", "starting_structure": "a calculated one from the Materials Project"}, "values": {"electronic_permittivity": null, "static_permittivity": null, "refractive_index": null, "birefringence": null, "lowest_optical_vibration_at_Γ_in_cm⁻¹": null, "highest_vibration_at_Γ_without_the_longitudinal_shift_in_cm⁻¹": null, "highest_vibration_at_Γ_with_the_longitudinal_shift_in_cm⁻¹": null}, "notes_on_the_results": {"notes": ["Our DFT code calculated the response to a field and the vibrations at Γ by perturbation theory in LDA, for the relaxed crystal, in its magnetic order and averaged over that order's domains. The k-mesh may be coarse for the vibrations. It wasn't refined further, since a small error in their forces would change the static permittivity by under 4%.", "This tool's values are printed only as calculated, and are too unsure to count as results. In LDA the least direct gap is only 0.20 eV, which is under the limit that we set for relying on the response to a field.", "Electronic permittivity ε∞, with the ions held: 29.05 along b, and from 27.09 to 33.93 in the plane of a and c, with a mean of 30.02. Well below the gap and above the vibrations, the mean gives a refractive index of 5.479, and the birefringence is 0.620. In LDA, whose gaps are usually too narrow, the least direct gap is only 0.20 eV, and spin–orbit coupling is left out, so the index and the figures that follow from it may be far off.", "Born charges in e, as means over directions: Bi +4.88 (principal values +4.34, +5.05 and +5.25), Mn1 +4.86 (principal values +3.50, +5.14 and +5.94), Mn2 +3.26 (principal values +2.88, +3.02 and +3.86), O1 −3.00 (principal values −3.79, −3.08 and −2.12), O2 −2.77 (principal values −3.37, −2.58 and −2.37), O3 −3.16 (principal values −4.26, −2.94 and −2.30).", "Static permittivity, with the ions free and the cell held: 94.6 along b, and from 70.9 to 81.8 in the plane of a and c, with a mean of 82.4. Of the 52.4 that the ions add to the mean, 11.5 comes from the vibration at 89 cm⁻¹ (kinetic energy 57% O, 22% Bi and 21% Mn), 6.54 from that at 88 cm⁻¹ (55% Bi, 29% O and 16% Mn) and 6.45 from that at 66 cm⁻¹ (90% Bi). The polar vibrations' mean frequency, weighted by what each adds and taken over inverse squares, is 95 cm⁻¹.", "Optical vibrations at Γ, without the longitudinal shift, run from 56 to 554 cm⁻¹, and number 57. The lowest one's kinetic energy is 84% Bi and 11% O, and the highest one's 82% O and 18% Mn. With the field that a long polar wave brings, the highest frequency in any direction is 561 cm⁻¹."], "on_the_method": {"caveats": ["This tool's values are printed only as calculated, and are too unsure to count as results.", "In LDA, whose gaps are usually too narrow, the least direct gap is only 0.20 eV, and spin–orbit coupling is left out, so the index and the figures that follow from it may be far off."]}}, "run_times": {"this_calculation": ["Our DFT code, LDA DFPT Γ-point phonons, permittivity and Born charges with their ground state (20 atoms, 192 k-points, spin-polarised): 57 min on 32 vCPUs (AMD EPYC)."]}}